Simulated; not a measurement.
{"formula": "Cu4Au5Zn", "space_group": "P4/mmm", "property": "electric field gradients and quadrupole couplings", "method": {"name": "r²SCAN", "program": "dft", "known_error": "These runs use's own PAW data, which differ from the ground state's."}, "notes": ["The gradients are for atoms at rest. Vzz is the tensor's principal value of largest size. A coupling is the size of eQVzz/h, for the isotope's tabulated quadrupole moment Q (Stone, IAEA, INDC(NDS)-0833, 2021). A site's number counts its element's sites in the structure's order.", "Spin–orbit coupling is left out, which can move the gradients at and beside Au. In our tests it moved some heavy elements' by next to nothing, and Bi's in Bi₂Se₃ by over half."], "caution": "Some of these results are doubtful; see the notes after them.", "values": {"sites": {"Cu1": {"Vzz_1e21_V_per_m2": -0.52, "asymmetry": 0.0, "isotope": "63Cu", "quadrupole_coupling_size_MHz": 2.78, "highest_NQR_line_MHz": 1.39}, "Cu2": {"Vzz_1e21_V_per_m2": null}, "Au1": {"Vzz_1e21_V_per_m2": 4.99, "asymmetry": 0.0, "Vzz_axis": "along c", "isotope": "197Au", "quadrupole_coupling_size_MHz": 66.0, "highest_NQR_line_MHz": 33.0}, "Au2": {"Vzz_1e21_V_per_m2": 5.08, "asymmetry": 0.0, "Vzz_axis": "along c", "isotope": "197Au", "quadrupole_coupling_size_MHz": 67.1, "highest_NQR_line_MHz": 33.6}, "Au3": {"Vzz_1e21_V_per_m2": 6.35, "asymmetry": 0.0, "Vzz_axis": "along c", "isotope": "197Au", "quadrupole_coupling_size_MHz": 84.0, "highest_NQR_line_MHz": 42.0}, "Zn": {"Vzz_1e21_V_per_m2": -1.1, "asymmetry": 0.0, "isotope": "67Zn", "quadrupole_coupling_size_MHz": 3.23, "highest_NQR_line_MHz": 0.969}}}, "structure": {"cell": {"a": 2.942, "c": 17.019}, "sites": [["Cu", "2g", 0, 0, 0.0988], ["Cu", "2g", 0, 0, 0.296], ["Au", "1c", 0.5, 0.5, 0], ["Au", "2h", 0.5, 0.5, 0.1976], ["Au", "2h", 0.5, 0.5, 0.3966], ["Zn", "1b", 0, 0, 0.5]], "relaxed_in": "r²SCAN", "starting_structure": "a calculated one from the Alexandria database"}, "ground_state": {"method": "r²SCAN", "program": "dft", "energy_above_hull_meV_per_atom": 7, "magnetic_order": "none"}, "notes_on_the_results": {"notes": ["In 10²¹ V/m², Vzz comes out as −0.21 (asymmetry 0.00) at Cu2. That isn't given as a value, since it changes much with the k-points.", "At Au2, a coarser mesh of k-points changes the gradient by 5%.", "At Au3, a coarser mesh of k-points changes the gradient by 9%.", "By Löwdin's projections in the DFT code, Au1's d orbitals hold 9.77 electrons, and dxy + dx²−y² − (dxz + dyz)/2 − dz² is −0.01, with z along the axis of Vzz; Au2's d orbitals hold 9.77 electrons, and dxy + dx²−y² − (dxz + dyz)/2 − dz² is −0.01, with z along the axis of Vzz; Au3's d orbitals hold 9.77 electrons, and dxy + dx²−y² − (dxz + dyz)/2 − dz² is 0.00, with z along the axis of Vzz. These counts move charge from anions to cations, so they compare only between sites with like neighbours, and to about 0.03 electron. A positive imbalance makes Vzz more positive, but uneven p orbitals, which aren't counted, often outweigh it.", "The gradient at Au1, Au2 and Au3 is less sure than the known error says. Those of linear gold(I) were 11 to 38% too small, and those of square-planar gold(III) up to 1.9 mm/s off, most of all where the measured one is near zero.", "At Cu1 and Zn, a coarser mesh of k-points may change the gradient by up to a quarter, or by 0.04 × 10²¹ V/m² where it is small."]}, "run_times": {"this_property": ["r²SCAN single point with electric field gradients (10 atoms, 2,646 k-points): 76 s on 4 vCPUs (Intel Xeon).", "r²SCAN single point with electric field gradients on a coarser k-mesh as a check (10 atoms, 1,350 k-points): 85 s on 4 vCPUs (Intel Xeon).", "r²SCAN single point (10 atoms, 576 k-points): 33 s on 4 vCPUs (AMD EPYC).", "Together these used 13 vCPU-minutes."]}}